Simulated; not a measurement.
{"formula": "TiFeRhGa", "space_group": "F-43m", "property": "Bader charges", "method": {"name": "r²SCAN, with Bader's analysis of the density", "program": "our DFT code", "known_error": "In our tests on over 100 crystals, our DFT code's and VASP's mean charges of an element differed by 0.01 e in the median, and by about 0.3 e at most, in perchlorates, where our DFT code's match a calculation with all the electrons."}, "notes": ["A Bader charge is not an oxidation state: in a salt it's usually smaller, and in an alloy it also counts how the atoms share the space.", "Our own script averages the atoms' charges, and gives any maximum of the density on a bond between two like atoms of a non-metal or metalloid to those atoms.", "Electrons between the atoms, as in an electride, count as an atom's unless the density has a maximum there.", "The remaining notes are on the crystal's structure and ground state.", "r²SCAN puts the magnetic metals Cr, Fe and Co too low in energy beside many of their compounds, so one that has been made can seem unstable, most of all where that element is among its competing phases.", "r²SCAN can give a metal moments that are too large, or that the real one lacks, and can choose the wrong order."], "values": {"mean_charges_e": {"Ti": 1.43, "Fe": -0.35, "Rh": -1.25, "Ga": 0.17}, "mean_basin_volumes_Å3": {"Ti": 9.1, "Fe": 13.1, "Rh": 18.0, "Ga": 12.3}}, "structure": {"cell": {"a": 5.943}, "sites": [["Ti", "4a", 0, 0, 0], ["Fe", "4c", 0.25, 0.25, 0.25], ["Rh", "4d", 0.75, 0.75, 0.75], ["Ga", "4b", 0.5, 0.5, 0.5]], "relaxed_in": "r²SCAN", "starting_structure": "a calculated one from the Open Quantum Materials Database"}, "ground_state": {"method": "r²SCAN", "program": "our DFT code", "energy_above_hull_meV_per_atom": 24, "magnetic_order": "antiferromagnetic"}, "run_times": {"this_property": ["Our DFT code, r²SCAN single point with Bader charges, 2 runs (8 atoms, 864 k-points, spin-polarised): 84 to 87 s each on 4 vCPUs (AMD EPYC)."]}}